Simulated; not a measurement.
{"formula": "Sc5In4Al", "space_group": "P4/mmm", "property": "magnetic moments under pressure", "method": {"name": "r²SCAN, from cells of slightly less and more volume with the shape and atoms relaxed, at 0 K", "program": "dft", "known_error": "In our tests of r²SCAN on three strongly magnetic metals, the net moment's fall with pressure was within 12% of the measured one in two of them, but three times too small in YFe₂, and in 29 crystals whose d ln m/d ln V was 1 or more, another meta-GGA found no magnetic order in half, and typically differed by a factor of two in the rest."}, "notes": ["The remaining notes are on the crystal's structure and ground state.", "r²SCAN can give a metal moments that are too large, or that the real one lacks, and can choose the wrong order."], "caution": "The crystal's structure or ground state is in some doubt; see the notes after the results.", "structure": {"cell": {"a": 3.166, "c": 21.619}, "sites": [["Sc", "1a", 0, 0, 0], ["Sc", "2g", 0, 0, 0.2039], ["Sc", "2g", 0, 0, 0.4079], ["In", "2h", 0.5, 0.5, 0.1018], ["In", "2h", 0.5, 0.5, 0.3051], ["Al", "1d", 0.5, 0.5, 0.5]], "relaxed_in": "r²SCAN", "starting_structure": "a calculated one from the Alexandria database"}, "values": {"log_moment_slope_with_log_volume": 0.67, "hydrostatic_bulk_modulus_GPa": 73.6}, "ground_state": {"method": "r²SCAN", "program": "dft", "energy_above_hull_meV_per_atom": 6, "magnetic_order": "antiferromagnetic", "kind_of_order_is_decided_in_this_method": false}, "notes_on_the_results": {"notes": ["With 2% less and more volume (steps of 0.02 in ln V), and the shape and atoms relaxed, in the same magnetic order, the pressure changes by +1.54 and −1.40 GPa, which is a bulk modulus of 73.6 GPa. Each 1% of volume changes a by 0.35% and c by 0.29%.", "The integral of the spin density's size, which is 0.26 μB per atom, changes by −1.34% when squeezed and by +1.35% when stretched, so d ln m/d ln V is 0.67.", "The remaining notes are on the crystal's structure and ground state.", "The crystal's relaxation moved far from the starting structure.", "The magnetic order is undecided, since the lowest states are too close to rank with confidence."]}, "run_times": {"this_property": ["r²SCAN relaxation in a fixed cell, 7 runs (20 atoms, 242 k-points, spin-polarised): from 22 s (1 step) to 61 s (3 steps) on 16 vCPUs (Intel Xeon), summing to 4.5 min."]}}